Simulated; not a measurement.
{"series": "Exchange of Cl in WCl4 with a co-reactant, in the gas", "what_changes": "the co-reactant", "about": "These values are gathered from the members' own records, and the series may have further members that aren't given here. A pair of members is compared in the methods that have both. The methods disagree on it if two put it in opposite orders, each by more than any stated margin, and it's otherwise too close to tell if one is within that margin. Signs are counted likewise. A percentage is null where the mean size is within the margin. Agreement between methods doesn't show that they're right.", "quantities": [{"quantity": "the reaction's enthalpy at 298 K, in kJ/mol", "methods_and_checks": ["Single points, in Gaussian bases, on PBE0-D3(BJ) structures, with shared vibrational and spin–orbit terms. CCSD(T) is in a triple-zeta basis, with MP2's correction to quadruple zeta. A member may never have been made. The check that follows covers only the members that are marked as within it. On 30 measured exchange enthalpies (nearly all the mean, per ligand, of replacing all of a centre's halides, methyls or hydrides with HF or water), ωB97M-V is off by a mean of 5 kJ/mol (11%), and passes the marks that were set beforehand."], "members": [{"member": "H2, which leaves H on the centre and gives H–Cl", "ωB97M-V": 89.0, "PBE0-D3(BJ)": 94.7, "r²SCAN-D4": 106.2, "ωB97M(2)": 94.1, "CCSD(T)": 91.1}, {"member": "SiH4, which leaves H on the centre and gives SiH3–Cl", "ωB97M-V": 15.1, "PBE0-D3(BJ)": 23.0, "r²SCAN-D4": 28.8, "ωB97M(2)": 22.1, "CCSD(T)": 18.4}, {"member": "NH3, which leaves NH2 on the centre and gives H–Cl", "ωB97M-V": 38.6, "PBE0-D3(BJ)": 43.5, "r²SCAN-D4": 47.8, "ωB97M(2)": 39.8, "CCSD(T)": 38.0}], "agreement": {"margin": 4.0, "all methods": {"on_each_member's_sign": {"agree": 3, "disagree": 0}, "on_each_pair's_order": {"agree": 3, "disagree": 0}}, "PBE0-D3(BJ) against ωB97M-V": {"on_each_member's_sign": {"agree": 3, "disagree": 0}, "on_each_pair's_order": {"agree": 3, "disagree": 0}, "mean_difference": 6.17, "mean_absolute_difference_as_percent_of_the_mean_size": 13.0, "mean_absolute_difference_in_changes_between_members_as_percent_of_their_mean_size": 4.1}, "r²SCAN-D4 against ωB97M-V": {"on_each_member's_sign": {"agree": 3, "disagree": 0}, "on_each_pair's_order": {"agree": 3, "disagree": 0}, "mean_difference": 13.4, "mean_absolute_difference_as_percent_of_the_mean_size": 28.1, "mean_absolute_difference_in_changes_between_members_as_percent_of_their_mean_size": 10.8}, "ωB97M(2) against ωB97M-V": {"on_each_member's_sign": {"agree": 3, "disagree": 0}, "on_each_pair's_order": {"agree": 3, "disagree": 0}, "mean_difference": 4.43, "mean_absolute_difference_as_percent_of_the_mean_size": 9.3, "mean_absolute_difference_in_changes_between_members_as_percent_of_their_mean_size": 7.8}, "CCSD(T) against ωB97M-V": {"on_each_member's_sign": {"agree": 3, "disagree": 0}, "on_each_pair's_order": {"agree": 3, "disagree": 0}, "mean_difference": 1.6, "mean_absolute_difference_as_percent_of_the_mean_size": 4.2, "mean_absolute_difference_in_changes_between_members_as_percent_of_their_mean_size": 5.3}}}, {"quantity": "the saddle point's enthalpy over the separate reactants at 298 K, in kJ/mol", "methods_and_checks": ["Single points, in Gaussian bases, on PBE0-D3(BJ) structures, with shared vibrational and spin–orbit terms. CCSD(T) is in a triple-zeta basis, with MP2's correction to quadruple zeta. A member may never have been made. The check that follows covers only the members that are marked as within it. A check on 9 measured activation energies (of β-hydride elimination from alkyls of B, Al and Ga, and of the decay of SiH4, Si2H6 and GeH4) missed its marks, as only 5 gave a saddle in PBE0. With ωB97M-V added for such saddles, 9 of the same cases give one, and ωB97M-V is off by a mean of 10 kJ/mol (6.3%), and most on Si2H6, whose saddle lies under its products. Its changes between like molecules are 83% off, and too few are clear for a verdict. Any complex of the two reactants isn't calculated here. Where a Lewis acid meets a base such as NH3 or H2O, the barrier from their complex can be higher by 100 kJ/mol or more."], "members": [{"member": "H2, which leaves H on the centre and gives H–Cl", "note": "Oxidative addition followed by reductive elimination, a common path on a centre with d electrons to spare, wasn't searched.", "ωB97M-V": 120.9, "PBE0-D3(BJ)": 106.8, "r²SCAN-D4": 111.6, "ωB97M(2)": 120.4, "CCSD(T)": 123.7}, {"member": "SiH4, which leaves H on the centre and gives SiH3–Cl", "note": "Oxidative addition followed by reductive elimination, a common path on a centre with d electrons to spare, wasn't searched.", "ωB97M-V": 77.1, "PBE0-D3(BJ)": 64.2, "r²SCAN-D4": 68.9, "ωB97M(2)": 76.3, "CCSD(T)": 80.9}, {"member": "NH3, which leaves NH2 on the centre and gives H–Cl", "ωB97M-V": 43.3, "PBE0-D3(BJ)": 41.4, "r²SCAN-D4": 45.1, "ωB97M(2)": 43.5, "CCSD(T)": 45.6}], "agreement": {"margin": 4.0, "all methods": {"on_each_member's_sign": {"agree": 3, "disagree": 0}, "on_each_pair's_order": {"agree": 3, "disagree": 0}}, "PBE0-D3(BJ) against ωB97M-V": {"on_each_member's_sign": {"agree": 3, "disagree": 0}, "on_each_pair's_order": {"agree": 3, "disagree": 0}, "mean_difference": -9.63, "mean_absolute_difference_as_percent_of_the_mean_size": 12.0, "mean_absolute_difference_in_changes_between_members_as_percent_of_their_mean_size": 15.7}, "r²SCAN-D4 against ωB97M-V": {"on_each_member's_sign": {"agree": 3, "disagree": 0}, "on_each_pair's_order": {"agree": 3, "disagree": 0}, "mean_difference": -5.23, "mean_absolute_difference_as_percent_of_the_mean_size": 8.0, "mean_absolute_difference_in_changes_between_members_as_percent_of_their_mean_size": 14.3}, "ωB97M(2) against ωB97M-V": {"on_each_member's_sign": {"agree": 3, "disagree": 0}, "on_each_pair's_order": {"agree": 3, "disagree": 0}, "mean_difference": -0.367, "mean_absolute_difference_as_percent_of_the_mean_size": 0.6, "mean_absolute_difference_in_changes_between_members_as_percent_of_their_mean_size": 1.3}, "CCSD(T) against ωB97M-V": {"on_each_member's_sign": {"agree": 3, "disagree": 0}, "on_each_pair's_order": {"agree": 3, "disagree": 0}, "mean_difference": 2.97, "mean_absolute_difference_as_percent_of_the_mean_size": 3.7, "mean_absolute_difference_in_changes_between_members_as_percent_of_their_mean_size": 1.9}}}]}